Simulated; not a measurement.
{"formula": "ZnTiN2", "space_group": "I-42d", "property": "Seebeck coefficient against doping and temperature", "of": {"carriers": "holes"}, "method": {"name": "Boltzmann equation at a constant relaxation time, on HSE06's bands with spin–orbit coupling, as our own script fitted them to its levels and r²SCAN's", "program": "The DFT code and BoltzTraP2 26.3.1"}, "notes": ["BoltzTraP2 interpolated the bands from 144 k-points that symmetry leaves distinct, and misses further points near the edges by about 1 meV.", "Each mass is that of one parabolic band with as many holes and the same conductivity or Seebeck coefficient.", "The values without an axis are for grains of all orientations side by side.", "While one sign of carrier conducts, the coefficient depends on how the relaxation time changes with energy, and not on its length. The second set of values has scattering in proportion to the density of states, which in doped crystals missed measurements by more, nearly always falling short, and sometimes had the wrong sign.", "Doping only moves the Fermi level in the static crystal's bands, which is crude at 10²¹ per cm³. Phonon drag and polarons are left out, and whether the crystal can be so doped or so heated isn't calculated.", "The remaining notes are on the crystal's structure and ground state.", "The gap in r²SCAN is typically 20 to 30% too narrow, by our tests."], "caution": "Some of these results are doubtful; see the notes after them.", "structure": {"cell": {"a": 4.576, "c": 9.133}, "sites": [["Zn", "4a", 0, 0, 0], ["Ti", "4b", 0, 0, 0.5], ["N", "8d", 0.2726, 0.25, 0.125]], "relaxed_in": "r²SCAN", "starting_structure": "a calculated one from the Alexandria database"}, "values": {"net_doping_per_cm3": [1e+18, 1e+19, 1e+20, 1e+21], "seebeck_coefficient_microvolt_per_K": {"300 K": [614, 417, 226, 87], "600 K": [724, 525, 330, 158], "900 K": [786, 587, 390, 203]}, "seebeck_coefficient_with_scattering_by_density_of_states_microvolt_per_K": {"300 K": [548, 351, 166, 22], "600 K": [644, 446, 250, 74], "900 K": [705, 507, 310, 123]}, "seebeck_coefficient_by_axis_microvolt_per_K": {"a": {"300 K": [614, 417, 226, 85], "600 K": [723, 525, 330, 157], "900 K": [786, 588, 391, 205]}, "c": {"300 K": [615, 417, 227, 92], "600 K": [725, 527, 332, 158], "900 K": [783, 585, 388, 199]}}, "conductivity_over_relaxation_time_1e18_per_ohm_m_s": {"300 K": [0.027, 0.27, 2.6, 21], "600 K": [0.021, 0.21, 2.0, 17], "900 K": [0.016, 0.16, 1.6, 14]}, "conductivity_over_relaxation_time_by_axis_1e18_per_ohm_m_s": {"a": {"300 K": [0.03, 0.3, 2.9, 24], "600 K": [0.023, 0.23, 2.3, 19], "900 K": [0.017, 0.17, 1.7, 15]}, "c": {"300 K": [0.021, 0.21, 2.1, 17], "600 K": [0.017, 0.17, 1.6, 14], "900 K": [0.013, 0.13, 1.2, 11]}}, "fermi_level_below_the_valence_band_top_eV": {"300 K": [-0.12, -0.06, 0.01, 0.12], "600 K": [-0.3, -0.18, -0.06, 0.08], "900 K": [-0.52, -0.34, -0.16, 0.03]}, "conductivity_mass_in_electron_masses": {"300 K": [1.0, 1.1, 1.1, 1.3], "600 K": [1.3, 1.4, 1.4, 1.6], "900 K": [1.8, 1.8, 1.8, 2.0]}, "seebeck_mass_in_electron_masses": {"300 K": [2.6, 2.6, 2.6, 3.1], "600 K": [3.0, 3.0, 3.0, 3.3], "900 K": [3.2, 3.2, 3.2, 3.3]}, "highest_power_factor_over_relaxation_time_1e10_W_per_m_K2_s": {"300 K": 17, "600 K": 43, "900 K": 57}, "doping_at_that_power_factor_per_cm3": {"300 K": 5e+20, "600 K": 1e+21, "900 K": 1e+21}, "seebeck_coefficient_at_that_power_factor_microvolt_per_K": {"300 K": 122, "600 K": 158, "900 K": 203}, "gap_of_these_bands_eV": 2.73}, "ground_state": {"method": "r²SCAN", "program": "dft", "energy_above_hull_meV_per_atom": 11, "magnetic_order": "none"}, "notes_on_the_results": {"notes": ["The bands are r²SCAN's, corrected by a fit to HSE06's own levels at 48 k-points. Near the edges the fit misses a point that is left out of it by about 7 meV, on average.", "The bands have a gap of 2.73 eV, against a gap of 1.98 eV in r²SCAN with spin–orbit coupling.", "Within 0.3 eV of their top, the valence bands have maxima at a point near k = (0.35, 0.35, 0) (4 valleys), at a point near k = (0.46, 0, 0) (4 valleys, 0.17 eV lower) and at the zone-boundary point k = (0.5, 0.5, 0.5) (2 valleys, in one spin–orbit branch, 0.26 eV lower). Here k is in the reciprocal axes of the conventional cell. Valleys with a barrier of under 15 meV between them count as one. Where the coupling parts the spins, a valley that is named for a point may lie beside it.", "The highest power factor is sought among the dopings of 10¹⁷ to 10²¹ per cm³ that give the coefficient the carriers' own sign, and leave the Fermi level within 0.5 eV of the gap. At 600 and 900 K it is still rising at one of those limits.", "The remaining notes are on the crystal's structure and ground state.", "The crystal lies 11 meV per atom above another structure of this formula, one from the Materials Project in space group Pna2_1."], "on_the_method": {"known_error": "In our only tests with gaps over 1 eV in r²SCAN, on three oxides and TiCoSb, whose gaps reach 2.2 eV, it fell short of all 14 measured coefficients, typically by a third."}}, "run_times": {"this_property": ["r²SCAN+SOC single point with band energies, 2 runs (8 atoms, 5×5×5 k-mesh): 13 s (bands at 48 k-points) and 14 s (bands at 126 k-points) on 16 vCPUs (AMD EPYC).", "r²SCAN+SOC single point with band energies, 4 runs (8 atoms, 5×5×5 k-mesh): from 11 s (bands at 5 k-points) to 17 s (bands at 10 k-points) on 4 vCPUs (AMD EPYC), summing to 55 s.", "Gaussian-process model of a hybrid's correction to the bands, 3 runs: 1 to 2 s each on 4 vCPUs (AMD EPYC), summing to 5 s.", "HSE06+SOC single point with band energies, 2 runs (8 atoms, 75 k-points, light settings): 89 s (bands at 16 k-points) and 2.0 min (bands at 20 k-points) on 16 vCPUs (AMD EPYC).", "BoltzTraP2, band interpolation and Boltzmann transport (8 atoms, 10 bands, 144 irreducible k-points): 8 s on 4 vCPUs (AMD EPYC).", "BoltzTraP2, band interpolation and search for valleys (8 atoms, 10 bands, 144 irreducible k-points): 4 s on 4 vCPUs (AMD EPYC).", "Together these used 67 vCPU-minutes."]}}